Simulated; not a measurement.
{"title": "A matched pair for the selective deposition of Co: CoCp₂, with no inhibitor, on W(110) and on SiO₂", "precursor": "CoCp₂ [bis(cyclopentadienyl)cobalt]", "co-reactant": "H₂ [hydrogen]", "series": ["Selective deposition: CoCp₂ [bis(cyclopentadienyl)cobalt], with no inhibitor, on two surfaces. The first is each member in turn, and the second is amorphous SiO₂ with 4.1 OH per nm²", "Selective deposition: each precursor, with no inhibitor, on two surfaces. The first is bare W(110), and the second is amorphous SiO₂ with 4.1 OH per nm²"], "method": "Plane-wave PAW DFT, on periodic slabs. Learned potentials quenched any glass and proposed the poses and paths, and r²SCAN+rVV10 refined the lowest, so it gives the structures, bond lengths and charges. The other functionals' energies are single points on those structures, with hybrids only where the slab has a gap. A lower pose or path may exist, and only a few sorts of first reaction were searched.", "known_errors": "Such calculations failed our test of whether they predict a measured selectivity. A kinetic rule, which we fixed beforehand, turned their energies into a call of growth on one surface, on the other, or with no selectivity. It was right for 22 of 50 published cases (44%), where always saying “no selectivity” is right for 25. Of the 25 selective cases it got 6 and had 3 backwards, and it called 9 of the other 25 selective. Where all the functionals agreed it was right for 19 of 38. On 24 further cases it got 11, as does that same guess. This tests the slabs, the energies and that rule together, and says nothing of any one energy's accuracy. The simpler comparisons of rates that are given here weren't tested themselves, and neither they nor the methods' agreement should be read as a forecast of whether or where a film grows. Each surface is one small, ideal patch, which is taken to stay as it is. A rate is that of the most reactive site that was found, however scarce, so a face with few such sites can seem as reactive as one with many. Steps, grain boundaries, dirt, later reactions, the precursor's decomposition in the gas and the growth of nuclei are left out, so a ratio of first steps' rates isn't a film's selectivity. This method's transition states missed our check against measurements: r²SCAN+rVV10 put 18 of 19, mostly of small molecules on silicon and metals, lower against the gas than experiments do, and was off by 0.38 eV on average (76% of their mean size, or 3.7 decades in a rate at 250 °C), and rev-vdW-DF2 by 0.30 eV (59%). A second check judged r²SCAN+rVV10's mean errors by pass marks that we fixed beforehand. Its measurements are mostly of small molecules, and its desorptions mostly of weakly bound ones, near 200 K. The 55 free-energy barriers to desorption from metals were 22% off, mostly too high, which passes, but is no better than guessing one value for all (rev-vdW-DF2 was 30% off, mostly too low, and misses). Without Au and Ag r²SCAN+rVV10's error is 32%, which would miss. The 31 on bare oxides and graphite were 18% off, which passes (rev-vdW-DF2 was 29% off, and misses). The 20 prefactors of desorption were 1.5 decades off, mostly too high, which only just passes, but is no better than guessing one value for all. The 16 free-energy barriers to a first reaction on metals were 26% off, mostly too low, which misses (rev-vdW-DF2 was 26% off, mostly too low, and misses). The 14 free-energy barriers to a layer's decomposition on metals were 51% off, mostly too high, which misses, and is no better than guessing one value for all (rev-vdW-DF2 was 50% off, and misses). The worst was four times too high, in a perfect layer that left its fragments no free site, and 3 more layers gave no value. The 10 chances that a precursor reacts at a collision were 4.2 decades off, too high in 8, which misses, and is no better than guessing one value for all (rev-vdW-DF2 was 4.0 decades off, too high in 8, and misses). About half of those references are our estimates from the dose that saturates a face, whereas the calculation is for its best site. The 12 chances that H₂ or CH₄ reacts at a collision with a metal were 1.6 decades off, too high in 12, which passes (rev-vdW-DF2 was 1.0 decades off, too high in 10, and passes). The 43 full layers' densities were 27% off, which misses. On metals the outcome was right for 42 of 43 molecules that react on heating, and 18 of 27 that leave whole, which misses. Another 5 of its slowest cases hadn't ended. No rate was checked for a precursor of Mo, Ru or Hf, on a native oxide, or for any precursor on a layer. The SiO₂ slab isn't in its lowest form. The values here count from the slab as it was prepared, unless they say otherwise.", "definitions": "Energies are electronic ones, in eV, with no zero-point term. A binding energy, a top and a reaction energy count from the surface and the molecule apart, and are negative where they lie lower. A reaction's top is its highest saddle, or what stands in for one, and its products may lie higher still. Its barrier is that top above the whole molecule's bound state, as it's given. No barrier was searched between that state and the gas or a path's start, so the desorption barrier is taken as the binding's size. A reaction's values are those of the site where its path was followed, and its product may lie lower at another. A table of the fastest reaction's rates takes each method's own fastest at each temperature. A star marks what is bound to the surface, and ·H a molecule or ligand that has taken up a hydrogen.", "rates": {"about": "Rates are by transition-state theory, from each named method's energies on r²SCAN+rVV10's structures, with a value for each temperature. The spread is the range of the methods' logarithms. rev-vdW-DF2 and optB88-vdW are close kin, so their agreement shows little. Gases are ideal, with their translation, rigid rotation, symmetry number and spin. Calculated vibrations are r²SCAN+rVV10's harmonic ones, of the whole molecule and of the surface's light atoms that it engages. A small imaginary one counts as real, and any under 50 cm⁻¹ is raised to that. Estimated vibrations come from a rule of ours, which turns a gas's rigid motions into soft vibrations and is fitted to calculated ones, so their prefactors are only typical ones. On 919 calculated states, most of them outside that fit, it misses the free energy's thermal part by 12% on average (about 13-fold in a rate at 280 °C), and by far more with bulky ligands, so it's shifted to match a like calculated state where there is one. Where H₂ meets a precursor's fragment, the estimate for a top or an added product is instead the median of the like calculated ones, which misses those by 7% on average. Every site is taken to cover 0.2 nm², to match the calculated one, to ignore its neighbours and to trap each molecule that strikes it while it's empty. Desorption follows from that by detailed balance. “At once” marks a constant over kT/h, about 10¹³ s⁻¹, where this theory fails and no spread is given. A reaction's rate is how fast an unreacted site is converted for good, if that were its only reaction. A product can fall back until its by-product leaves, or until a further step uses it up, which is assumed to take a second. Only the time that a site spends unreacted is counted, so a rate can exceed that step's. An H atom that splits off an arriving molecule on a metal is assumed not to return. The rate includes the wait for a molecule, so it can't exceed the collisions, and methods that all reach that limit may still differ on the barrier. Tunnelling, other conformers and a weakly bound molecule's free gliding are left out, so the spread isn't the whole error. These are single steps on an ideal face, and not rates of growth.", "celsius": [150, 250, 350], "pressures_Pa": {"precursor": 10, "co-reactant": 100}}, "surfaces": {"W(110)": {"is": "bare W(110)", "work_function_eV": {"r²SCAN+rVV10": 4.99}}, "SiO₂": {"is": "amorphous SiO₂ with 4.1 OH per nm²", "note": "This is one patch of 1.5 nm² of one glass, whose sites differ from each other and from other patches'. It has strained small rings, and hollows about 5 Å deep.", "slab's_band_edges_from_the_vacuum_eV": {"r²SCAN+rVV10": {"highest_filled": -8.15, "lowest_empty": -1.93}, "HSE06-D3(BJ)": {"highest_filled": -9.09, "lowest_empty": -1.75}}}}, "co_reactant_on_the_clean_surface": {"W(110)": {"cell": "1.13 nm², 64 atoms before the gas, 3×3 k-points and 510 eV", "doubts": ["Some of these results are doubtful; see the notes after them."], "whole_molecule": {"shortest_distances_Å": {"its H to the face's W": 1.87}, "its_most_stretched_bond": "H–H, by 21%", "bader_charge_of_the_bound_molecule_e": -0.18, "binding_energy_eV": {"r²SCAN+rVV10": -0.57, "rev-vdW-DF2": -0.42, "optB88-vdW": -0.35, "spread": "0.22 eV (39%)"}, "vibrations": "calculated", "desorption": {"log10_prefactor_per_second_at_250_C": 14.7, "log10_rate_constant_per_second": {"r²SCAN+rVV10": [8.5, 9.7, 10.5], "rev-vdW-DF2": [10.3, 11.1, 11.7], "optB88-vdW": [11.1, 11.8, 12.3], "spread": [2.6, 2.1, 1.8]}}}, "fastest_reaction_by_r²SCAN+rVV10_at_250_C": {"equation": "H₂ → H* + H*", "sort": "scission of its H–H bond", "lengths_at_its_top_Å": {"H–H, parting": 1.04}, "bader_charge_of_the_gas's_atoms_at_its_end_e": -0.98, "barrier_eV": {"r²SCAN+rVV10": 0.03, "rev-vdW-DF2": 0.04, "optB88-vdW": 0.05, "spread": "0.02 eV"}, "top_eV": {"r²SCAN+rVV10": -0.55, "rev-vdW-DF2": -0.38, "optB88-vdW": -0.3, "spread": "0.25 eV (45%)"}, "reaction_energy_eV": {"r²SCAN+rVV10": -1.77, "rev-vdW-DF2": -1.44, "optB88-vdW": -1.34, "spread": "0.43 eV (24%)"}, "vibrations": "calculated"}, "log10_rate_of_the_fastest_reaction_per_site_per_second": {"r²SCAN+rVV10": [6.3, 6.2, 6.2], "rev-vdW-DF2": [6.3, 6.2, 6.1], "optB88-vdW": [6.2, 6.2, 6.1], "spread": [0.1, 0.0, 0.1]}, "notes_on_the_results": {"doubts": ["The bound molecule has a bond far longer than in the gas (H–H, by 21%), so it's only loosely called whole."]}}}, "comparison": {"about": "These are calculated steps on ideal slabs, and no forecast of whether or where a film grows, even where the methods agree. A rule that we built on such steps called 22 of 50 published cases of selective deposition rightly (44%), where always saying “no selectivity” gets 25. What follows comes from the same states as the rates above. The precursor's uptake is how often an empty site gains it for at least a second. Where the bound molecule stays that long, every collision is assumed to count, less any that a calculated saddle before that state turns back. Otherwise it's the collisions times the chance of its likeliest reaction that leaves its central atom there. It has a range where a product can fall back or carry that atom off, or where the whole molecule, if it ignored its neighbours, would fill most sites but leaves within a second, as the further step that uses that state up takes a second or no time. Where r²SCAN+rVV10 has a by-product leave within that second, its calculated exit is the further step, and gives no range.", "log10_of_the_precursor's_uptake_on_W(110)_over_that_on_SiO₂": {"r²SCAN+rVV10": [5.8, 5.3, 5.2], "rev-vdW-DF2": [11.5, 9.1, 7.5], "optB88-vdW": [7.1, 5.6, 4.6], "spread": [5.7, 3.8, 2.9]}, "at_250_C": "By r²SCAN+rVV10, on W(110) the precursor binds by 4.2 eV and stays, and is assumed to be taken up at every collision, which is an upper limit, as any barrier on its way in is left out. On W(110) its bound state already has a bond far longer than in the gas, and so is partly reacted. On SiO₂ the precursor is taken up by reacting (O–H* + CoCp₂ → O–Co(C₅H₅)* + CpH), at about 10^-1 s⁻¹. Its calculated uptake is at least tenfold faster on W(110) by all 3 methods."}, "run_times": {"about": "Measured hours of all the calculations that this pair draws on, most of which other records share. A card is a GPU.", "programs": ["dft", "dft", "PET-MAD-S 1.6.0", "simple-dftd3 1.7"], "r²SCAN+rVV10": {"core_hours": 865.18}, "rev-vdW-DF2": {"core_hours": 28.24}, "optB88-vdW": {"core_hours": 29.09}, "HSE06-D3(BJ)": {"core_hours": 49.64}, "ωB97M-V": {"core_hours": 105.04}, "searches, and other runs": {"core_hours": 193.53, "card_hours": 0.1}}}